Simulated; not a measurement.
{"title": "SiHCl(g) + H* → SiH₂Cl*, at a surface Ge atom next to Ge on H-covered Si(001)-2×1", "sort": "insertion in a surface bond", "process": "epitaxy on Si from the vapour, or its doping, pretreatment or contamination", "equation": "SiHCl(g) + H* → SiH₂Cl*", "surface": "H-covered Si(001)-2×1: rows of dimers, eight to a cell. Each dangling bond bears H. The site is the two atoms of one dimer (Ge and Ge), which each bear H. The step takes place at the first of those two atoms. In the equation, * marks a group on the surface.", "molecules": ["chlorosilylene"], "series": [{"series": "insertion in a surface bond, as the reaction changes (crystal: Si; face: (001)-2×1; cover of the other sites: H; at a surface Ge atom next to Ge)", "what_changes": "the reaction", "here": "SiHCl(g) + H* → SiH₂Cl*"}, {"series": "insertion in a surface bond, as the site's atoms change (reaction: SiHCl(g) + H* → SiH₂Cl*; crystal: Si; face: (001)-2×1; cover of the other sites: H)", "what_changes": "the site's atoms", "here": "at a surface Ge atom next to Ge"}], "method": {"slab": "The slab has 7 atomic layers, and was built at the bulk's r²SCAN+rVV10 lattice constants. Its lowest two layers are held, as is the underside's ending of H. The top's reconstruction and cover were chosen, and weren't tested against others. For this record DFT relaxed all but the 64 held atoms of the slab's 160 (Ge₂Si₁₁₀H₄₈), in a periodic cell of 15.37 by 15.37 Å at 90° (2.36 nm²) that is 27.5 Å high.", "dft": "Plane-wave PAW DFT in our DFT code, with a cutoff of 510 eV (around which the plane waves fade out), the single k-point (0.25, 0.25), Gaussian smearing of 0.02 eV and a dipole correction. Each gas is one molecule in a box, at the same cutoff. Structures were converged on r²SCAN+rVV10's own forces, to 0.03 eV/Å unless a doubt says otherwise, by our optimiser, in which a learned potential only chooses the next point. Each energy is then a single point with a search for lower electronic states, magnetic ones included. The values in HSE06-D3(BJ), rev-vdW-DF2, RPBE and ωB97M-V are such single points on r²SCAN+rVV10's structures, and not those methods' own minima or saddles. RPBE has no dispersion term, so can put a state that dispersion binds, as it does a large adsorbed molecule, far too high.", "search": "Paths were searched with the potential PET-MAD (PET-MAD-S 1.6, learned from r²SCAN without spin), with D3(BJ) added. From 1 choice of reacting atoms it relaxed 112 poses with the bonds half made, tried to climb from 22 of them to saddles, and drove the bonds from 10 other starts, and found 19 paths, repeats included. 5 of the lowest paths were then tried in DFT. The record gives one that runs downhill from the gas if there is one, and otherwise the lowest, preferring those without side reactions. Each saddle has a negative curvature in DFT, and was followed down on both sides. A lower path, or another reaction altogether, may exist. Any barrier between the gas and the path's start wasn't searched for in DFT.", "clusters": "A value “on a cluster” is the slab's in ωB97M-V, plus the named method's less ωB97M-V's on H11ClGe2Si3, which is cut from each structure around the reacting atoms, with H on its 8 cut bonds. A gas is its own cluster. Those runs are our DFT code's, all-electron and scalar-relativistic, with the functionals in x2c-TZVPPall with added diffuse functions, and with no counterpoise correction. CCSD(T) is on restricted Hartree–Fock orbitals, with a frozen core and frozen natural orbitals, in x2c-TZVPPall, and MP2 adds the step to x2c-QZVPPall with diffuse functions, without extrapolating. Whatever the cluster leaves out, such as most of a molecule's binding by dispersion, stays the hybrid's. As a test of the cut, the change from r²SCAN+rVV10 to ωB97M-V in the barrier differs by 0.02 eV between cluster and slab, or 11% of that value.", "zero_point_terms": "They are harmonic, from the vibrations of 9 atoms at and around the reacting bonds, with all the others held. Each is for r²SCAN+rVV10's own states, and needn't suit a method whose value is between others.", "warnings": "The optimiser's points go through the program's interface for dynamics, which can warn of a trajectory's energy whenever the search jumps to an unrelated structure. A real change of electronic state at a given structure shows against its single point, and is then listed as a doubt."}, "known_errors": ["This sort of step hasn't been checked against measurements. Where 17 of our saddles' energies from the gas were set against experiments, mostly for small molecules on silicon and metals, r²SCAN+rVV10 was off by 0.38 eV on average (70% of their mean size), and too low in 16. On the same structures the error was 0.30 eV (55%) in rev-vdW-DF2, 0.28 eV (51%) in RPBE.", "In 94 random steps of this kind, a second search with two to four times the tries found a path more than 0.1 eV lower, or one with no barrier, in 6, where barriers averaged 1.0 eV. Six slower ones hadn't ended, and neither search can find a mechanism that wasn't among its routes.", "On our structures, mostly of non-metals, VASP's single points repeated 133 of r²SCAN+rVV10's barriers to 0.008 eV on average (1% of their mean size), and 159 reaction energies to 0.012 eV (1%). A finer k-mesh moved such values by under 0.01 eV on average (under 1%), and by 0.17 eV at most.", "Energies are electronic ones, extrapolated to no smearing, with no zero-point, thermal or entropy terms and no spin–orbit coupling. They hold for this slab and coverage, and the slab's size wasn't varied for this case."], "doubts": ["Some of these results are doubtful; see the notes after them."], "reacting_bonds": {"site_and_mechanism": "the Si atom enters the Ge–H bond", "bonds_to_form": ["Si161–Ge11", "Si161–H159"], "bonds_to_break": ["Ge11–H159"]}, "outcome": "One saddle was found on the path.", "values": [{"quantity": "barrier", "definition": "The energy of the saddle less that of the path's start.", "eV": {"r²SCAN+rVV10": 0.15, "CCSD(T) on a cluster": 0.25, "HSE06-D3(BJ)": 0.23, "rev-vdW-DF2": 0.17, "RPBE": 0.13, "ωB97M-V": 0.38}, "agreement": "The slab's 4 methods with dispersion span 0.23 eV, or 153% of r²SCAN+rVV10's value.", "zero_point_term_to_add_eV": {"r²SCAN+rVV10": -0.02}}, {"quantity": "saddle's energy from the gas", "definition": "The energy of the saddle less that of the reactants apart. It's negative where the saddle lies below the gas's level.", "eV": {"r²SCAN+rVV10": -0.8, "CCSD(T) on a cluster": -0.45, "HSE06-D3(BJ)": -0.8, "rev-vdW-DF2": -0.71, "RPBE": -0.14, "ωB97M-V": -0.33}, "agreement": "The slab's 4 methods with dispersion agree on the sign, and span 0.47 eV, or 59% of r²SCAN+rVV10's value. RPBE, without dispersion, has the same sign as r²SCAN+rVV10.", "zero_point_term_to_add_eV": {"r²SCAN+rVV10": 0.04}}, {"quantity": "reverse barrier", "definition": "The energy of the saddle less that of the path's end.", "eV": {"r²SCAN+rVV10": 1.88, "CCSD(T) on a cluster": 2.07, "HSE06-D3(BJ)": 1.95, "rev-vdW-DF2": 1.69, "RPBE": 1.79, "ωB97M-V": 2.1}, "agreement": "The slab's 4 methods with dispersion span 0.41 eV, or 22% of r²SCAN+rVV10's value.", "zero_point_term_to_add_eV": {"r²SCAN+rVV10": -0.07}}, {"quantity": "adsorption energy", "definition": "The energy of the path's start less that of the reactants apart. It's negative where the gas binds, before it reacts. Only places near the reacting sites were searched.", "eV": {"r²SCAN+rVV10": -0.95, "CCSD(T) on a cluster": -0.7, "HSE06-D3(BJ)": -1.04, "rev-vdW-DF2": -0.87, "RPBE": -0.27, "ωB97M-V": -0.71}, "agreement": "The slab's 4 methods with dispersion agree on the sign, and span 0.33 eV, or 35% of r²SCAN+rVV10's value. RPBE, without dispersion, has the same sign as r²SCAN+rVV10.", "zero_point_term_to_add_eV": {"r²SCAN+rVV10": 0.06}}, {"quantity": "reaction energy", "definition": "The energy of the path's end less that of the reactants apart. It's negative where the step releases energy. The product is the minimum in which this path ends, and may not be the lowest.", "eV": {"r²SCAN+rVV10": -2.68, "CCSD(T) on a cluster": -2.52, "HSE06-D3(BJ)": -2.75, "rev-vdW-DF2": -2.39, "RPBE": -1.93, "ωB97M-V": -2.43}, "agreement": "The slab's 4 methods with dispersion agree on the sign, and span 0.36 eV, or 13% of r²SCAN+rVV10's value. RPBE, without dispersion, has the same sign as r²SCAN+rVV10.", "zero_point_term_to_add_eV": {"r²SCAN+rVV10": 0.11}}], "rate_constants": {"about": "log₁₀ of rates in s⁻¹ over one saddle at one site, by harmonic transition-state theory. Each takes its method's energies, and r²SCAN+rVV10's quantum vibrations of the atoms that the zero-point terms cover, with those under 50 cm⁻¹ raised to that. The spread is that of the methods with dispersion. It isn't the whole error, since tunnelling, other paths, anharmonic motion and the other atoms' entropy are left out. None is given where a barrier is too low for the theory, or from a molecule that the method binds by under 3kT. They haven't been checked against measurements, and aren't rates of growth or etching.", "tables": [{"of": "From the gas over the saddle. It's for a free site and an ideal gas at 1 Torr, and holds while adsorbed molecules mostly desorb again. None is given where they would mostly fill the site.", "rates": [{"celsius": 400, "log10_per_second": {"r²SCAN+rVV10": null, "CCSD(T) on a cluster": 4.7, "HSE06-D3(BJ)": null, "rev-vdW-DF2": null, "RPBE": 2.4, "ωB97M-V": 3.8}}, {"celsius": 600, "log10_per_second": {"r²SCAN+rVV10": null, "CCSD(T) on a cluster": 4.2, "HSE06-D3(BJ)": null, "rev-vdW-DF2": null, "RPBE": 2.4, "ωB97M-V": 3.5}}, {"celsius": 800, "log10_per_second": {"r²SCAN+rVV10": null, "CCSD(T) on a cluster": 3.9, "HSE06-D3(BJ)": null, "rev-vdW-DF2": null, "RPBE": 2.5, "ωB97M-V": 3.4}}, {"celsius": 1000, "log10_per_second": {"r²SCAN+rVV10": null, "CCSD(T) on a cluster": 3.7, "HSE06-D3(BJ)": null, "rev-vdW-DF2": null, "RPBE": 2.5, "ωB97M-V": 3.3}}]}, {"of": "From the path's start over the saddle. The molecule can desorb instead, so this doesn't rank gases by how readily they react.", "rates": [{"celsius": 400, "log10_per_second": {"r²SCAN+rVV10": 12.1, "CCSD(T) on a cluster": 11.4, "HSE06-D3(BJ)": 11.5, "rev-vdW-DF2": 12.1, "RPBE": null, "ωB97M-V": 10.4}, "spread_in_decades": 1.7}, {"celsius": 600, "log10_per_second": {"r²SCAN+rVV10": null, "CCSD(T) on a cluster": 11.9, "HSE06-D3(BJ)": 12.0, "rev-vdW-DF2": null, "RPBE": null, "ωB97M-V": 11.1}}, {"celsius": 800, "log10_per_second": {"r²SCAN+rVV10": null, "CCSD(T) on a cluster": 12.2, "HSE06-D3(BJ)": 12.3, "rev-vdW-DF2": null, "RPBE": null, "ωB97M-V": 11.6}}, {"celsius": 1000, "log10_per_second": {"r²SCAN+rVV10": null, "CCSD(T) on a cluster": 12.4, "HSE06-D3(BJ)": 12.4, "rev-vdW-DF2": null, "RPBE": null, "ωB97M-V": 11.8}}]}, {"of": "Backwards from the path's end over the saddle.", "rates": [{"celsius": 400, "log10_per_second": {"r²SCAN+rVV10": -0.3, "CCSD(T) on a cluster": -1.8, "HSE06-D3(BJ)": -0.8, "rev-vdW-DF2": 1.1, "RPBE": 0.4, "ωB97M-V": -2.0}, "spread_in_decades": 3.1}, {"celsius": 600, "log10_per_second": {"r²SCAN+rVV10": 2.9, "CCSD(T) on a cluster": 1.8, "HSE06-D3(BJ)": 2.5, "rev-vdW-DF2": 4.0, "RPBE": 3.4, "ωB97M-V": 1.6}, "spread_in_decades": 2.4}, {"celsius": 800, "log10_per_second": {"r²SCAN+rVV10": 4.9, "CCSD(T) on a cluster": 4.0, "HSE06-D3(BJ)": 4.6, "rev-vdW-DF2": 5.8, "RPBE": 5.3, "ωB97M-V": 3.8}, "spread_in_decades": 2.0}, {"celsius": 1000, "log10_per_second": {"r²SCAN+rVV10": 6.3, "CCSD(T) on a cluster": 5.5, "HSE06-D3(BJ)": 6.0, "rev-vdW-DF2": 7.0, "RPBE": 6.6, "ωB97M-V": 5.4}, "spread_in_decades": 1.6}]}]}, "states": {"about": "All of these are r²SCAN+rVV10's, unless a key names another method. An atom's number is its place in the cell, and a bonded neighbour is any atom within about 1.3 times the sum of the covalent radii, which at a saddle can be a mere contact. Energies count from the surface before the step, with any arriving gas far away. An imaginary wavenumber is from DFT's curvature along a direction that the optimiser's model gave, so its size is a lower limit. Stiff vibrations are the harmonic ones above 1300 cm⁻¹, of the atoms around the reacting bonds alone. Bader's charges are left out where their basins were doubtful, and on a slab with covalent bonds between like atoms, where their signs can mislead. Löwdin's are on another scale, and are too positive by the electrons that their orbitals miss, as their mean shows. A slab's gap and edges are those of the whole thin slab at its k-points, surface states and underside included, so they aren't the material's own. Those points omit Γ, so they can overstate even the slab's gap, and serve only to compare states. Where a molecule has no bound empty level, its LUMO is a state of its box. The dipole is the whole cell's, and is positive where its positive end is on top.", "in_order": [{"state": "the surface before the step", "is": "a minimum", "lengths_Å": {"Ge11–H159": 1.54}, "stiff_vibrations_per_cm": [2061, 2067], "bonded_neighbours_Å": {"Ge11": "H159 1.54, Si23 2.39, Si27 2.39, Ge12 2.49", "H159": "Ge11 1.54"}, "loewdin_charges_e": {"Ge11": 0.05, "H159": -0.01, "mean of all atoms": 0.04}, "gap_eV": {"r²SCAN+rVV10": 1.99, "HSE06-D3(BJ)": 2.44}, "band_edges_from_the_vacuum_eV": {"r²SCAN+rVV10": {"highest_filled": -5.37, "lowest_empty": -3.38}, "HSE06-D3(BJ)": {"highest_filled": -5.62, "lowest_empty": -3.17}}, "dipole_e_Å": 0.21}, {"state": "the arriving gas", "is": "a molecule of SiHCl", "stiff_vibrations_per_cm": [2000], "bonded_neighbours_Å": {"Si161": "H163 1.53, Cl162 2.08"}, "loewdin_charges_e": {"Si161": 0.46, "mean of all atoms": 0.06}, "homo_lumo_gap_eV": {"r²SCAN+rVV10": 2.43, "HSE06-D3(BJ)": 3.25}}, {"state": "the path's start", "is": "a minimum", "energy_eV": -0.95, "lengths_Å": {"Si161–Ge11": 2.94, "Si161–H159": 1.65, "Ge11–H159": 1.73}, "stiff_vibrations_per_cm": [1493, 1997, 2070], "bonded_neighbours_Å": {"Ge11": "H159 1.73, Si23 2.39, Si27 2.40, Si161 2.94, Ge12 2.48", "H159": "Si161 1.65, Ge11 1.73", "Si161": "H163 1.53, H159 1.65, Cl162 2.13, Ge11 2.94"}, "loewdin_charges_e": {"Ge11": 0.15, "H159": -0.04, "Si161": 0.35, "mean of all atoms": 0.04}, "gap_eV": {"r²SCAN+rVV10": 1.99, "HSE06-D3(BJ)": 2.44}, "dipole_e_Å": 0.0}, {"state": "the saddle", "is": "a saddle", "energy_eV": -0.8, "lengths_Å": {"Si161–Ge11": 2.73, "Si161–H159": 1.5, "Ge11–H159": 2.25}, "angles_deg": {"H159–Ge11–Si161": 33, "Ge11–H159–Si161": 91}, "imaginary_wavenumber_per_cm": 577, "stiff_vibrations_per_cm": [2058, 2113, 2197], "bonded_neighbours_Å": {"Ge11": "Si23 2.40, Si27 2.41, Si161 2.73, Ge12 2.49", "H159": "Si161 1.50", "Si161": "H163 1.49, H159 1.50, Cl162 2.08, Ge11 2.73"}, "loewdin_charges_e": {"Ge11": 0.06, "H159": -0.01, "Si161": 0.41, "mean of all atoms": 0.04}, "gap_eV": {"r²SCAN+rVV10": 1.96, "HSE06-D3(BJ)": 2.41}, "dipole_e_Å": 0.18}, {"state": "the path's end", "is": "a minimum", "energy_eV": -2.68, "lengths_Å": {"Si161–Ge11": 2.37, "Si161–H159": 1.48, "Ge11–H159": 3.26}, "stiff_vibrations_per_cm": [2057, 2208, 2221], "bonded_neighbours_Å": {"Ge11": "Si161 2.37, Si23 2.39, Si27 2.40, Ge12 2.50", "H159": "Si161 1.48", "Si161": "H163 1.48, H159 1.48, Cl162 2.07, Ge11 2.37"}, "loewdin_charges_e": {"Ge11": -0.1, "H159": -0.07, "Si161": 0.66, "mean of all atoms": 0.04}, "gap_eV": {"r²SCAN+rVV10": 1.99, "HSE06-D3(BJ)": 2.44}, "dipole_e_Å": 0.19}]}, "structures": {"about": "Positions in Å of the reacting groups and the atoms that hold them, with the vacuum along +z. The slab is periodic in its plane, so two bonded atoms may be printed a cell apart. The minima and saddles are r²SCAN+rVV10's.", "the path's start": "Ge11 8.43 7.68 14.95; Ge12 10.91 7.70 15.02; Si23 7.77 5.70 13.79; Si27 7.78 9.65 13.75; H159 7.78 8.09 16.50; Si161 7.63 6.96 17.69; Cl162 5.93 5.92 16.94; H163 8.71 6.07 17.09", "the saddle": "Ge11 8.40 7.66 15.04; Ge12 10.90 7.70 15.01; Si23 7.78 5.72 13.77; Si27 7.79 9.62 13.78; H159 7.57 8.54 16.93; Si161 7.55 7.19 17.59; Cl162 5.89 6.08 16.99; H163 8.78 6.42 17.25", "the path's end": "Ge11 8.37 7.68 15.03; Ge12 10.87 7.69 15.01; Si23 7.80 5.73 13.76; Si27 7.79 9.63 13.77; H159 7.16 8.76 17.86; Si161 7.59 7.47 17.26; Cl162 5.95 6.20 17.28; H163 8.63 6.85 18.11"}, "notes_on_the_results": {"doubts": ["Another proposed path, which might be lower, came to nothing in DFT. A fragment took another site first."]}, "run_times": ["relaxations with the learned potential PET-MAD and D3(BJ) (160 atoms): 35 s on 8 vCPUs (AMD EPYC).", "search for the step's paths with the learned potential PET-MAD and D3(BJ) (163 atoms): 2,959 s on 16 vCPUs (AMD EPYC).", "r²SCAN+rVV10 relaxation in our DFT code, with the learned potential PET-MAD choosing the steps, 4 runs (160 to 163 atoms): 54 to 140 s each on 16 vCPUs (AMD EPYC).", "r²SCAN+rVV10 single point in our DFT code, with a search for lower electronic states, 7 runs (160 to 163 atoms): 124 to 267 s each on 16 vCPUs (AMD EPYC, Intel Xeon).", "r²SCAN+rVV10 relaxation of a molecule in our DFT code, with the learned potential PET-MAD choosing the steps (3 atoms): 22 s on 8 vCPUs (Intel Xeon).", "r²SCAN+rVV10 single point of a molecule in our DFT code, with a search for lower electronic states (3 atoms): 26 s on 8 vCPUs (AMD EPYC).", "r²SCAN+rVV10 search for saddles and their ends in our DFT code, with the learned potential PET-MAD choosing the steps (163 atoms): 3,372 s on 16 vCPUs (AMD EPYC).", "rev-vdW-DF2 single point of a molecule in our DFT code, with a search for lower electronic states (3 atoms): 26 s on 8 vCPUs (AMD EPYC).", "RPBE single point of a molecule in our DFT code, with a search for lower electronic states (3 atoms): 14 s on 8 vCPUs (AMD EPYC).", "HSE06-D3(BJ) single point of a molecule in our DFT code, with a search for lower electronic states (3 atoms): 21 s on 8 vCPUs (AMD EPYC).", "ωB97M-V single point of a molecule in our DFT code, with a search for lower electronic states (3 atoms): 48 s on 8 vCPUs (AMD EPYC).", "rev-vdW-DF2 single point in our DFT code, with a search for lower electronic states (160 atoms): 64 s on 16 vCPUs (AMD EPYC).", "RPBE single point in our DFT code, with a search for lower electronic states (160 atoms): 91 s on 16 vCPUs (Intel Xeon).", "HSE06-D3(BJ) single point in our DFT code, with a search for lower electronic states (160 atoms): 25 s on one H200.", "ωB97M-V single point in our DFT code, with a search for lower electronic states (160 atoms): 73 s on one H200.", "rev-vdW-DF2 single points on 3 structures in our DFT code, with a search for lower electronic states (163 atoms): 390 s on 16 vCPUs (AMD EPYC).", "RPBE single points on 3 structures in our DFT code, with a search for lower electronic states (163 atoms): 308 s on 16 vCPUs (Intel Xeon).", "HSE06-D3(BJ) single points on 3 structures in our DFT code, with a search for lower electronic states (163 atoms): 59 s on one H200.", "ωB97M-V single points on 3 structures in our DFT code, with a search for lower electronic states (163 atoms): 214 s on one H200.", "r²SCAN+rVV10 force constants by finite differences in our DFT code, 4 runs (160 to 163 atoms): 383 to 1,326 s each on 16 vCPUs (AMD EPYC, Intel Xeon).", "r²SCAN+rVV10 force constants by finite differences in our DFT code (3 atoms): 46 s on 8 vCPUs (AMD EPYC).", "single points of a molecule or a capped cluster in HSE06-D3(BJ), ωB97M-V, r²SCAN+rVV10, in a triple-zeta basis, in our DFT code, 5 runs (3 to 17 atoms): 5 to 25 s each on 8 vCPUs (AMD EPYC, Intel Xeon).", "CCSD(T) of a molecule or a capped cluster in a triple-zeta basis, with MP2 in a quadruple-zeta one, in our DFT code, 4 runs (14 to 17 atoms): 52 to 103 s each on 16 vCPUs (AMD EPYC, Intel Xeon).", "CCSD(T) of a molecule or a capped cluster in a triple-zeta basis, with MP2 in a quadruple-zeta one, in our DFT code (3 atoms): 7 s on 8 vCPUs (AMD EPYC)."]}